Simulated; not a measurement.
{"formula": "Rb2CdNiF6", "space_group": "Fm-3m", "property": "effective masses", "method": {"name": "r²SCAN+U without spin–orbit coupling or phonons, as the bare bands' conductivity masses, averaged over each edge's carriers at 300 K", "program": "The DFT code and BoltzTraP2 26.3.1", "known_error": "We have no test on magnets, whose masses depend strongly on the functional and the U."}, "notes": ["The distance to the next band is the least at one k-point, among the states within 0.1 eV of the edge.", "The masses are averaged over magnetic domains.", "The moments are held in their order, which a real crystal may have lost at 300 K. Another order, even of nearly the same energy, can halve or double a heavy mass.", "These masses can depend strongly on the U, and with the same U two codes differed by a quarter in one of our tests. Real carriers in such a crystal may hop as small polarons, which are left out.", "The remaining notes are on the crystal's structure and ground state.", "In our tests on five chlorides and bromides, the gap in r²SCAN with a U was up to 1.5 eV too narrow. We have tested no fluoride, whose gap may be several eV too narrow.", "r²SCAN+U can choose the wrong magnetic order, or give one to a crystal that really has none."], "caution": "The crystal's structure or ground state is in some doubt; see the notes after the results.", "values": {"electron_mass_mₑ": 0.5, "electron_density_of_states_mass_mₑ": 0.49, "effective_density_of_conduction_states_at_300_K_per_cm3": 8.7e+18, "distance_to_the_next_conduction_band_of_its_spin_eV": 0.42, "hole_mass_mₑ": 1.2, "hole_density_of_states_mass_mₑ": 2.5, "effective_density_of_valence_states_at_300_K_per_cm3": 9.8e+19, "distance_to_the_next_valence_band_of_its_spin_eV": 0.3}, "structure": {"cell": {"a": 8.472}, "sites": [["Rb", "8c", 0.25, 0.25, 0.25], ["Cd", "4a", 0, 0, 0], ["Ni", "4b", 0.5, 0.5, 0.5], ["F", "24e", 0.2619, 0, 0]], "relaxed_in": "r²SCAN+U (U = 2.4 eV on Ni)", "starting_structure": "a calculated one from the Alexandria database"}, "ground_state": {"method": "r²SCAN+U", "program": "dft", "energy_above_hull_meV_per_atom": 0, "magnetic_order": "antiferromagnetic"}, "notes_on_the_results": {"notes": ["The magnetic cell is twice as large as the crystal's primitive cell. That folds the bands, so the next band can be the same one, brought from another wavevector.", "The remaining notes are on the crystal's structure and ground state.", "In rougher runs, whose k-points may differ, another magnetic order lies only 1.0 meV per Ni above the one that is given, and has a gap in r²SCAN+U that is about 0.3 eV wider."]}, "run_times": {"this_property": ["r²SCAN+U single point with band energies, 6 runs (20 atoms, 216 k-points, spin-polarised): from 9 s (bands at 1 k-point) to 45 s (bands at 320 k-points) on 16 vCPUs (AMD EPYC), summing to 2.6 min.", "BoltzTraP2, band interpolation and Boltzmann transport (20 atoms, 12 bands, 223 irreducible k-points): 6 s on 4 vCPUs (AMD EPYC).", "Together these used 42 vCPU-minutes."]}}